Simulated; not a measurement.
{"formula": "La4SnPS2", "space_group": "P2/m", "property": "optical response and colour of a metal", "method": {"name": "r²SCAN+rVV10", "program": "dft", "known_error": "In our tests on 21 metals, its reflectance near 633 nm missed the measured one by 4 percentage points in the median, but by 19 to 28 in copper, TiN and AuAl₂, and in an earlier test by 38 in VN."}, "notes": ["The spectrum is that of independent particles, without local fields or spin–orbit coupling. The free electrons' damping isn't calculated, but taken as 0.1 eV. The transitions between bands are smeared by 0.1 eV, and their lifetimes, which would smooth peaks and dips, are left out.", "A reflectance is a flat surface's at normal incidence, and the colour is that of its mirror reflection in daylight. They and ε are means over polarisations. The film is free-standing and has that mean ε, and the sunlight is AM1.5G. The sphere is far smaller than the wavelength, and a value for a range is a mean over photon energy.", "r²SCAN+rVV10 misplaces the f levels of La, so the transitions from or to them are unreliable.", "The lowest plasmon is taken as the first energy at which ε₁ rises through zero with an ε₂ under 2, or under 5 if that zero is sharp. The strongest peak of energy loss can lie far higher. Over 8 eV ε₁ often grazes zero, so the plasmon can be many eV wide, and another zero could have counted. Its energy hasn't been tested against measurement."], "values": {"unscreened_plasma_energy_of_free_electrons_eV": 3.02, "least_unscreened_plasma_energy_over_polarisations_eV": 2.95, "polarisation_of_plasmon_and_onset": "none, as they are those of the mean ε", "lowest_plasmon_eV": 11.74, "interband_onset_eV": null, "reflectance_percent": {"450 nm": 32, "550 nm": 29, "633 nm": 30, "650 nm": 30}, "permittivity_at_633_nm": {"ε1": 4.8, "ε2": 7.2}, "interband_ε2": {"0.5 eV": 7.9, "0.75 eV": 6.5, "1 eV": 8.8, "1.25 eV": 9.3, "1.5 eV": 8.9, "2 eV": 7.1, "3 eV": 7.6, "5 eV": 6.5}, "colour_CIELAB": {"L*": 61, "a*": 3, "b*": -3, "C*": 4}, "sunlight_absorbed_by_an_opaque_piece_percent": 65, "daylight_through_a_10_nm_film_percent": 51, "width_of_hyperbolic_range_eV": 0.0, "absorption_of_a_small_sphere_in_water_um2_per_um3": {"400 to 700 nm": 15, "700 to 1350 nm": 9.2}, "mean_interband_ε2_from_800_to_2500_nm": 8.3}, "structure": {"cell": {"a": 7.434, "b": 4.329, "c": 7.517, "beta": 109.74}, "sites": [["La", "2m", 0.2502, 0, 0.7411], ["La", "2n", 0.2593, 0.5, 0.2625], ["Sn", "1a", 0, 0, 0], ["P", "1f", 0, 0.5, 0.5], ["S", "1e", 0.5, 0.5, 0], ["S", "1g", 0.5, 0, 0.5]], "relaxed_in": "r²SCAN+rVV10", "starting_structure": "a calculated one from the Alexandria database"}, "ground_state": {"method": "r²SCAN+rVV10", "program": "dft", "energy_above_hull_meV_per_atom": 75, "magnetic_order": "none"}, "notes_on_the_results": {"notes": ["The free electrons' plasma energy is 3.02 eV (3.1 at 16° from a, 3.0 at 36° from c and 3.0 along b). The mean ε₁ first rises through zero at 0.80 eV, but with an ε₂ of 8.7 that is too damped to count as a plasmon. The lowest zero that is sharp, or has little loss, is the plasmon at 11.74 eV.", "Up to 8 eV, the mean ε₂ of the transitions between bands has local peaks of 9.4 at 1.2 eV, 7.8 at 2.8 eV, 7.9 at 4.4 eV and 7.3 at 6.8 eV. It is already over 1 at 0.3 eV, the lowest energy that is looked at, so no onset is given. A clear window, in which it stays under 1 just above the plasmon, is looked for only where the plasmon lies under 5 eV.", "At 633 nm, depending on the polarisation, the reflectance runs from 28 to 31%, a contrast of 3 points.", "Between 0.5 and 5 eV, a small sphere of it in water absorbs with its most prominent peak at 0.73 eV, where its cross-section for each volume is 9.0 μm² per μm³ and ε is −3.1 + 6.8i for the polarisation that absorbs most. By 5 eV that cross-section has risen further, to 43. The sphere's plasmon needs ε₁ near −3.5 and a small ε₂.", "From 6.69 eV to 7.04 eV, ε₁ is negative for one polarisation and positive for another, and that is the widest of several such stretches. But to count as hyperbolic it has to be larger in size than ε₂ in both, and no such range is 0.05 eV wide. Within that stretch it comes nearest at 6.88 eV, where ε is −0.82 + 7.0i along b and 0.90 + 7.4i at 30° from a."]}, "run_times": {"this_property": ["r²SCAN+rVV10 single point with independent-particle optics (8 atoms, 250 k-points, 150 bands, k·p interpolation between the k-points): 63 s on 16 vCPUs (Intel Xeon)."]}}